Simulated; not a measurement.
{"formula": "CsK2NpO4", "space_group": "C2/m", "property": "effective masses", "method": {"name": "r²SCAN without spin–orbit coupling or phonons, as the bare bands' conductivity masses, averaged over each edge's carriers at 300 K", "program": "The DFT code and BoltzTraP2 26.3.1"}, "notes": ["A carrier's mass is the harmonic mean over directions.", "The distance to the next band is the least at one k-point, among the states within 0.1 eV of the edge.", "A density-of-states mass is that of one band with both spins which would hold as many carriers.", "The moments are held in their order, which a real crystal may have lost at 300 K. Another order, even of nearly the same energy, can halve or double a heavy mass.", "Values are capped at 50 mₑ. A heavier mass is only rough, and the interpolation's noise can make it far too light.", "In reality an actinide's 5f bands are much changed by spin–orbit coupling and by correlation, which are left out, so the figures for any edge that is made of them are only a rough guide.", "Coordinates of k are in the reciprocal axes of the conventional cell.", "The remaining notes are on the crystal's structure and ground state.", "A partly filled 5f shell has several states in r²SCAN, and a calculation can end in one that is up to 0.1 eV per atom above the lowest, with another gap and another ranking of the magnetic orders.", "The ground state's moments on neptunium are the spins alone, without the orbital moments that spin–orbit coupling brings. The real moments on neptunium, and their order, may be quite different, or they may vanish.", "r²SCAN puts the filled 5f levels of neptunium too high and the empty ones too low, so the real gap may be much wider than r²SCAN's, as it was by 1.5 to 2 eV in our tests of three dioxides.", "r²SCAN can choose the wrong magnetic order, or give one to a crystal that really has none."], "caution": "Some of these results are doubtful; see the notes after them.", "values": {"electron_mass_mₑ": 1.2, "electron_masses_by_direction_mₑ": {"at 2° from [101]": 0.62, "along b": 1.9, "at 22° from c": 2.8}, "electron_density_of_states_mass_mₑ": 0.89, "effective_density_of_conduction_states_at_300_K_per_cm3": 2.1e+19, "conduction_bottom_at": "zone-boundary point k = (0, 0, 0.5)", "distance_to_the_next_conduction_band_of_its_spin_eV": 0.21, "distance_to_the_conduction_bottom_of_the_other_spin_eV": 0.26, "hole_mass_mₑ": 12, "hole_masses_by_direction_mₑ": {"along b": 4.2, "at 2° from c": "over 50", "at 2° from the normal to the bc plane": "over 50"}, "hole_density_of_states_mass_mₑ": 9.9, "effective_density_of_valence_states_at_300_K_per_cm3": 7.8e+20, "valence_top_at": "Γ", "distance_to_the_next_valence_band_of_its_spin_eV": 0.52, "distance_to_the_valence_top_of_the_other_spin_eV": 1.81}, "structure": {"cell": {"a": 12.374, "b": 3.598, "c": 7.315, "beta": 99.09}, "sites": [["Cs", "2a", 0, 0, 0], ["K", "4i", 0.2501, 0, 0.7062], ["Np", "2d", 0, 0.5, 0.5], ["O", "4i", 0.0952, 0, 0.4065], ["O", "4i", 0.4009, 0, 0.2597]], "relaxed_in": "r²SCAN", "starting_structure": "a calculated one from the Alexandria database"}, "ground_state": {"method": "r²SCAN", "program": "dft", "energy_above_hull_meV_per_atom": 30, "magnetic_order": "ferromagnetic", "kind_of_order_is_decided_in_this_method": false}, "notes_on_the_results": {"notes": ["Holes, whose edge lies at Γ: 4.17 mₑ along b, 260 at 2° from c and 1500 at 2° from the normal to the bc plane, with a harmonic mean of 12.3. Their density-of-states mass, that of one band with both spins which would hold as many carriers as all their valleys do, is 9.87 mₑ. At the edge's own wavevector, the next band of its spin lies 0.65 eV lower. Among the states within 0.1 eV of the edge, that vertical distance falls to about 0.52 eV. The other spin's edge lies about 1.81 eV lower.", "HSE06 puts the valence top at zone-boundary point k = (1, 0, 0), so the holes' masses may differ from these.", "The gap of these bands, 1.01 eV, is well under HSE06's, 2.79, so their edges may be other states than the real ones, or have other shapes.", "The remaining notes are on the crystal's structure and ground state.", "The magnetic order is undecided, since the lowest states are too close to rank with confidence.", "The gap depends on the order: in r²SCAN and on the same k-points, another state, with opposed spins and no net moment, has a gap that is 0.12 eV wider."], "on_the_method": {"known_error": "We have no test on magnets or on bands as narrow as its holes', whose masses depend strongly on the functional, and whose real carriers often hop as small polarons."}}, "run_times": {"this_property": ["r²SCAN single point with band energies, 5 runs (8 atoms, 288 k-points, spin-polarised): from 30 s (bands at 212 k-points) to 59 s (bands at 320 k-points) on 16 vCPUs (Intel Xeon), summing to 3.9 min.", "BoltzTraP2, band interpolation and Boltzmann transport (8 atoms, 5 bands, 490 irreducible k-points): 11 s on 4 vCPUs (Intel Xeon).", "Together these used 63 vCPU-minutes."]}}